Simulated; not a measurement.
{"material": "amorphous Sn₇₅W₁₃In₁₂ oxide", "family": "amorphous oxide semiconductors", "design": {"base": "Sn", "second": "W", "second_percent": 13, "third": "In", "third_percent": 12, "fourth": null, "fourth_percent": 0}, "nominal_atomic_percent": {"In": 3.91, "O": 67.43, "Sn": 24.43, "W": 4.23}, "method": "One cell of this glass, which learned potentials quenched from the melt and DFT then relaxed. One cell's values scatter about the glass's. Springs kept the hot anions from pairing. So fast a quench leaves more disorder than a real glass has, and the composition may really crystallise or unmix. VASP then calculated the cells in r²SCAN+rVV10 at one k-point, without spin. A cell counts as relaxed if no force is over 0.15 eV/Å. A learned potential proposes how the ions follow a strain or a field, and directions in which it slides are pinned. That can leave one cell's modulus a fifth too high. The moduli are Voigt's averages, an upper bound. Neighbours are counted within 1.32 times the cation's usual distance to its three nearest anions, and their means are over the cations. The mean bond length averages each kind of bond's median. The formation energy is from the elements' crystals and molecules, whose runs had their own cutoff and k-meshes, with no correction. The electrons' responses are plain r²SCAN's. ε∞ is from our DFT code, by perturbation theory on a 3×3×3 mesh, with the cells as VASP had relaxed them. The ions' part of κ is VASP's, with Born charges from a finite field at one k-point. The spectrum is VASP's, of independent electrons on a 3×3×3 mesh, with the empty bands raised by HSE06's shift. Tauc's line is fitted where α is 30,000 to 200,000 per cm, and no gap is given where it ends well below the cells' lowest transitions. The index is at 633 nm, from our DFT code's ε∞, with that spectrum's dispersion.", "check_against_measurements": {"summary": "Against measurements on dense films and bulk glasses of oxides and oxynitrides, this method's mean error, and its root-mean-square error in a change, were: density 1% low and 5% (45 cases); Young's modulus 18% low and 21% (29 cases); index 1% high and 3% (34 cases); dielectric constant κ 3% low and 37% (76 cases); Tauc gap 13% low and 23% (31 cases, and 1 with no value). Over amorphous materials of all sorts, they were 1% high and 2% for 50 bond lengths, and 1% high and 13% for 53 coordination numbers. No formation energy or thermal conductivity was compared. Those cases had ε∞ from VASP's finite field at one k-point, so the index and κ with our DFT code's ε∞ haven't been compared with measurements.", "properties": {"density": {"bar": "met", "least_change_taken_as_resolved": "12%"}, "Young's modulus": {"bar": "missed, with an error in a change of 21% (23% among films), against a bar of 11% and 64% for predicting no change", "least_change_taken_as_resolved": "26%"}, "refractive index": {"bar": "missed, with an error in a change of 4.1% among films, against a bar of 3.5% and 19% for predicting no change", "least_change_taken_as_resolved": "7%"}, "dielectric constant κ": {"bar": "missed, with an error in a change of 37% (45% among films), against a bar of 15% and 90% for predicting no change", "least_change_taken_as_resolved": "57%"}, "mean bond length": {"bar": "missed, with an error in a change of 2.7% among films, against a bar of 2% and 22% for predicting no change", "least_change_taken_as_resolved": "4%"}, "mean coordination number": {"bar": "missed, with an error in a change of 13% (15% among films), against a bar of 10% and 69% for predicting no change", "least_change_taken_as_resolved": "17%"}}}, "atoms_in_the_cell": {"In": 4, "O": 66, "Sn": 24, "W": 4}, "density_g_per_cm3": 6.522, "youngs_modulus_gpa": 111.45, "mean_coordination": 5.625, "mean_bond_length_angstrom": 2.042, "formation_energy_ev_per_atom": -1.813, "static_dielectric_constant": 13.09, "refractive_index": 2.08, "tauc_gap_ev": 2.764, "bulk_modulus_gpa": 96.563, "shear_modulus_gpa": 42.615, "electronic_dielectric_constant": 4.134, "hse06_gap_between_levels_at_gamma_ev": 2.683, "failures": [], "structure_from_the_learned_potential": {"cubic_cell_side_angstrom": 10.916, "positions_angstrom": {"In": [[10.297, 1.003, 0.527], [1.045, 6.027, 6.736], [8.937, 9.609, 8.486], [4.453, 3.276, 2.919]], "O": [[1.451, 0.396, 4.28], [10.778, 5.166, 8.292], [1.887, 8.218, 2.541], [9.82, 2.647, 7.817], [1.741, 1.904, 7.264], [1.424, 5.902, 4.662], [2.286, 10.539, 1.364], [7.387, 8.662, 9.591], [4.005, 5.879, 5.391], [6.397, 1.883, 9.768], [4.845, 1.042, 3.243], [5.925, 7.131, 10.868], [0.204, 2.88, 5.019], [4.522, 4.515, 1.173], [9.927, 5.9, 5.889], [1.511, 4.605, 2.222], [2.627, 4.86, 7.382], [8.246, 7.152, 4.146], [8.409, 3.794, 5.285], [6.586, 10.843, 1.124], [9.163, 0.238, 9.896], [8.252, 1.466, 2.739], [0.014, 4.552, 0.173], [5.188, 8.514, 1.977], [4.251, 9.853, 10.659], [0.649, 8.053, 6.226], [0.67, 7.69, 0.35], [2.104, 5.044, 10.094], [9.031, 2.585, 10.843], [10.809, 10.551, 7.497], [7.904, 8.499, 1.55], [10.783, 2.091, 2.427], [9.44, 0.869, 5.245], [7.294, 4.71, 10.861], [5.757, 10.146, 6.654], [4.728, 7.152, 7.781], [2.865, 9.5, 6.924], [6.126, 2.514, 1.608], [4.002, 0.624, 8.587], [5.991, 3.904, 4.174], [1.203, 1.735, 10.63], [3.417, 7.093, 0.021], [3.395, 6.296, 2.863], [8.837, 4.244, 2.76], [5.602, 8.098, 4.969], [6.357, 6.278, 2.746], [6.693, 5.617, 5.945], [1.843, 9.908, 9.708], [6.77, 1.498, 5.026], [1.887, 7.151, 8.569], [8.16, 6.24, 8.082], [10.661, 6.574, 2.56], [4.882, 3.319, 7.114], [7.481, 3.487, 7.783], [10.417, 8.137, 8.842], [5.185, 4.991, 9.39], [2.96, 3.33, 4.512], [10.536, 10.028, 1.432], [9.221, 6.499, 0.061], [7.062, 10.188, 3.808], [10.279, 8.922, 3.698], [3.852, 1.124, 5.822], [8.505, 9.03, 6.342], [7.922, 0.412, 7.629], [2.733, 2.404, 1.979], [3.666, 2.534, 10.495]], "Sn": [[1.544, 2.266, 3.564], [3.518, 5.939, 9.005], [8.23, 1.857, 9.029], [6.762, 8.286, 3.242], [9.08, 4.371, 0.773], [2.459, 8.764, 0.426], [5.561, 3.43, 10.61], [9.765, 7.858, 5.331], [0.265, 6.298, 9.875], [1.919, 3.518, 0.417], [7.541, 5.232, 3.981], [4.771, 6.485, 1.463], [6.473, 3.162, 6.041], [9.397, 2.493, 3.948], [3.071, 3.107, 6.502], [7.436, 6.517, 9.821], [9.846, 8.089, 1.526], [0.972, 9.969, 2.963], [7.622, 10.764, 5.733], [6.106, 9.154, 0.179], [10.866, 1.418, 6.623], [2.97, 0.629, 10.422], [9.097, 4.638, 7.293], [1.129, 9.046, 7.983]], "W": [[4.132, 10.779, 6.999], [5.277, 6.747, 6.095], [1.559, 6.246, 2.974], [6.486, 0.949, 2.572]]}}, "structure_relaxed_by_dft": {"cubic_cell_side_angstrom": 10.909, "positions_angstrom": {"In": [[10.276, 1.0, 0.528], [1.056, 6.018, 6.737], [8.938, 9.606, 8.48], [4.452, 3.284, 2.909]], "O": [[1.432, 0.418, 4.289], [10.767, 5.164, 8.289], [1.887, 8.223, 2.569], [9.816, 2.649, 7.785], [1.734, 1.908, 7.262], [1.426, 5.892, 4.664], [2.278, 10.549, 1.385], [7.377, 8.662, 9.572], [4.002, 5.888, 5.406], [6.397, 1.876, 9.757], [4.822, 1.043, 3.238], [5.922, 7.132, 10.859], [0.202, 2.895, 5.009], [4.508, 4.515, 1.157], [9.922, 5.883, 5.875], [1.499, 4.589, 2.228], [2.641, 4.851, 7.383], [8.25, 7.145, 4.13], [8.405, 3.788, 5.271], [6.587, 10.826, 1.153], [9.141, 0.231, 9.896], [8.254, 1.477, 2.714], [0.014, 4.555, 0.172], [5.18, 8.509, 1.973], [4.25, 9.862, 10.676], [0.64, 8.043, 6.236], [0.694, 7.651, 0.383], [2.113, 5.045, 10.091], [9.037, 2.6, 10.816], [10.814, 10.542, 7.493], [7.903, 8.497, 1.549], [10.784, 2.081, 2.418], [9.432, 0.87, 5.228], [7.287, 4.707, 10.844], [5.76, 10.13, 6.659], [4.747, 7.171, 7.802], [2.863, 9.471, 6.919], [6.116, 2.517, 1.616], [3.974, 0.61, 8.578], [5.983, 3.905, 4.172], [1.194, 1.732, 10.622], [3.425, 7.103, 0.013], [3.391, 6.284, 2.857], [8.827, 4.248, 2.752], [5.612, 8.099, 4.959], [6.359, 6.267, 2.727], [6.694, 5.613, 5.948], [1.832, 9.892, 9.724], [6.767, 1.492, 4.999], [1.891, 7.147, 8.562], [8.163, 6.229, 8.075], [10.634, 6.573, 2.595], [4.888, 3.266, 7.117], [7.474, 3.491, 7.776], [10.418, 8.135, 8.871], [5.192, 4.986, 9.372], [2.966, 3.344, 4.51], [10.533, 10.011, 1.417], [9.203, 6.505, 0.064], [7.062, 10.18, 3.809], [10.264, 8.935, 3.704], [3.83, 1.109, 5.795], [8.502, 9.016, 6.342], [7.931, 0.431, 7.61], [2.739, 2.401, 1.969], [3.662, 2.531, 10.475]], "Sn": [[1.548, 2.287, 3.556], [3.526, 5.945, 9.003], [8.229, 1.863, 9.018], [6.758, 8.279, 3.233], [9.07, 4.379, 0.768], [2.459, 8.764, 0.453], [5.56, 3.421, 10.604], [9.761, 7.847, 5.323], [0.273, 6.294, 9.872], [1.913, 3.515, 0.409], [7.532, 5.234, 3.978], [4.768, 6.479, 1.456], [6.474, 3.156, 6.03], [9.395, 2.495, 3.933], [3.074, 3.099, 6.497], [7.423, 6.513, 9.804], [9.843, 8.077, 1.523], [0.958, 9.979, 2.971], [7.618, 10.752, 5.73], [6.106, 9.155, 0.176], [10.863, 1.41, 6.603], [2.96, 0.625, 10.421], [9.093, 4.63, 7.273], [1.133, 9.035, 7.99]], "W": [[4.123, 10.762, 6.984], [5.283, 6.759, 6.106], [1.551, 6.243, 2.974], [6.478, 0.948, 2.602]]}}, "run_times": ["r²SCAN response to a field in our DFT code, 4 runs (98 atoms): 28 to 36 s each on one H100."]}